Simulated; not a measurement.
{"formula": "C11H16N6O6", "space_group": "P-1", "property": "electric field gradients and quadrupole couplings", "method": {"name": "r²SCAN+rVV10", "program": "dft", "known_error": "In our tests on 74 crystals, 83 quadrupole couplings of various elements lay typically 10% from the measured ones, and within 25% four times in five, though small ones can be far off."}, "notes": ["The gradients are for atoms at rest. Vzz is the tensor's principal value of largest size. A coupling is the size of eQVzz/h, for the isotope's tabulated quadrupole moment Q (Stone, IAEA, INDC(NDS)-0833, 2021). A site's number counts its element's sites in the structure's order.", "Our tests had no ²H, and no ¹⁴N in a molecule. Where water or a CH₃, NH₃ or NH₄ group turns, a measured coupling is an average, and can be far smaller.", "The remaining notes are on the crystal's structure and ground state.", "In a crystal of molecules, the gap in r²SCAN+rVV10 was typically 35 to 45% narrower than by G₀W₀ in our tests."], "caution": "Some of these results are doubtful; see the notes after them.", "structure": {"cell": {"a": 6.714, "b": 8.905, "c": 12.134, "alpha": 94.92, "beta": 105.34, "gamma": 95.62}, "sites": [["C", "2i", 0.0728, 0.0148, 0.2617], ["C", "2i", 0.0884, 0.0932, 0.17], ["C", "2i", 0.1066, 0.0932, 0.3702], ["C", "2i", 0.1411, 0.2508, 0.1867], ["C", "2i", 0.1588, 0.251, 0.3882], ["C", "2i", 0.1615, 0.329, 0.0862], ["C", "2i", 0.1784, 0.3295, 0.2962], ["C", "2i", 0.1903, 0.332, 0.5059], ["C", "2i", 0.2744, 0.5444, 0.83], ["C", "2i", 0.3765, 0.7763, 0.7678], ["C", "2i", 0.3777, 0.7625, 0.9549], ["H", "2i", 0.0349, 0.8924, 0.2482], ["H", "2i", 0.0627, 0.0327, 0.0853], ["H", "2i", 0.0936, 0.0331, 0.4423], ["H", "2i", 0.1273, 0.7473, 0.4307], ["H", "2i", 0.1724, 0.3412, 0.8687], ["H", "2i", 0.18, 0.3476, 0.7223], ["H", "2i", 0.2213, 0.4515, 0.3089], ["H", "2i", 0.2502, 0.5214, 0.0396], ["H", "2i", 0.2781, 0.6261, 0.4573], ["H", "2i", 0.2929, 0.5656, 0.6634], ["H", "2i", 0.3672, 0.801, 0.6], ["H", "2i", 0.399, 0.7759, 0.1274], ["H", "2i", 0.3761, 0.1942, 0.6634], ["H", "2i", 0.3991, 0.7978, 0.3461], ["H", "2i", 0.4523, 0.9661, 0.698], ["H", "2i", 0.4736, 0.9442, 0.0791], ["O", "2i", 0.1207, 0.2605, 0.9892], ["O", "2i", 0.1393, 0.2549, 0.5803], ["O", "2i", 0.2297, 0.4754, 0.111], ["O", "2i", 0.2648, 0.4698, 0.5278], ["O", "2i", 0.2741, 0.7331, 0.4433], ["O", "2i", 0.4875, 0.8323, 0.2979], ["N", "2i", 0.2045, 0.3988, 0.8045], ["N", "2i", 0.3045, 0.6125, 0.9361], ["N", "2i", 0.3134, 0.6232, 0.7449], ["N", "2i", 0.4013, 0.8517, 0.6827], ["N", "2i", 0.4134, 0.8318, 0.0601], ["N", "2i", 0.4138, 0.8467, 0.8735]], "relaxed_in": "r²SCAN+rVV10", "starting_structure": "a measured one from the Crystallography Open Database"}, "values": {"sites": {"C1": {"Vzz_1e21_V_per_m2": 2.99, "asymmetry": 0.12}, "C2": {"Vzz_1e21_V_per_m2": 3.86, "asymmetry": 0.12}, "C3": {"Vzz_1e21_V_per_m2": 3.75, "asymmetry": 0.09}, "C4": {"Vzz_1e21_V_per_m2": 2.06, "asymmetry": 0.68}, "C5": {"Vzz_1e21_V_per_m2": 2.27, "asymmetry": 0.49}, "C6": {"Vzz_1e21_V_per_m2": 3.62, "asymmetry": 0.82}, "C7": {"Vzz_1e21_V_per_m2": 3.53, "asymmetry": 0.06}, "C8": {"Vzz_1e21_V_per_m2": 3.87, "asymmetry": 0.36}, "C9": {"Vzz_1e21_V_per_m2": 2.57, "asymmetry": 0.72}, "C10": {"Vzz_1e21_V_per_m2": 2.47, "asymmetry": 0.87}, "C11": {"Vzz_1e21_V_per_m2": 2.86, "asymmetry": 0.27}, "H1": {"Vzz_1e21_V_per_m2": 2.93, "asymmetry": 0.05, "isotope": "2H", "quadrupole_coupling_size_MHz": 0.202, "highest_NQR_line_MHz": 0.154}, "H2": {"Vzz_1e21_V_per_m2": 2.9, "asymmetry": 0.02, "isotope": "2H", "quadrupole_coupling_size_MHz": 0.201, "highest_NQR_line_MHz": 0.152}, "H3": {"Vzz_1e21_V_per_m2": 2.88, "asymmetry": 0.03, "isotope": "2H", "quadrupole_coupling_size_MHz": 0.199, "highest_NQR_line_MHz": 0.151}, "H4": {"Vzz_1e21_V_per_m2": 3.48, "asymmetry": 0.11, "isotope": "2H", "quadrupole_coupling_size_MHz": 0.241, "highest_NQR_line_MHz": 0.187}, "H5": {"Vzz_1e21_V_per_m2": 2.84, "asymmetry": 0.21, "isotope": "2H", "quadrupole_coupling_size_MHz": 0.196, "highest_NQR_line_MHz": 0.157}, "H6": {"Vzz_1e21_V_per_m2": 2.81, "asymmetry": 0.21, "isotope": "2H", "quadrupole_coupling_size_MHz": 0.194, "highest_NQR_line_MHz": 0.156}, "H7": {"Vzz_1e21_V_per_m2": 2.85, "asymmetry": 0.04, "isotope": "2H", "quadrupole_coupling_size_MHz": 0.197, "highest_NQR_line_MHz": 0.15}, "H8": {"Vzz_1e21_V_per_m2": 1.97, "asymmetry": 0.2, "isotope": "2H", "quadrupole_coupling_size_MHz": 0.136, "highest_NQR_line_MHz": 0.109}, "H9": {"Vzz_1e21_V_per_m2": 3.25, "asymmetry": 0.1, "isotope": "2H", "quadrupole_coupling_size_MHz": 0.225, "highest_NQR_line_MHz": 0.174}, "H10": {"Vzz_1e21_V_per_m2": 2.32, "asymmetry": 0.28, "isotope": "2H", "quadrupole_coupling_size_MHz": 0.16, "highest_NQR_line_MHz": 0.131}, "H11": {"Vzz_1e21_V_per_m2": 3.02, "asymmetry": 0.19, "isotope": "2H", "quadrupole_coupling_size_MHz": 0.209, "highest_NQR_line_MHz": 0.167}, "H12": {"Vzz_1e21_V_per_m2": 3.41, "asymmetry": 0.14, "isotope": "2H", "quadrupole_coupling_size_MHz": 0.236, "highest_NQR_line_MHz": 0.185}, "H13": {"Vzz_1e21_V_per_m2": 3.72, "asymmetry": 0.12, "isotope": "2H", "quadrupole_coupling_size_MHz": 0.257, "highest_NQR_line_MHz": 0.201}, "H14": {"Vzz_1e21_V_per_m2": 3.29, "asymmetry": 0.14, "isotope": "2H", "quadrupole_coupling_size_MHz": 0.228, "highest_NQR_line_MHz": 0.179}, "H15": {"Vzz_1e21_V_per_m2": 2.78, "asymmetry": 0.18, "isotope": "2H", "quadrupole_coupling_size_MHz": 0.192, "highest_NQR_line_MHz": 0.153}, "H16": {"Vzz_1e21_V_per_m2": 2.88, "asymmetry": 0.21, "isotope": "2H", "quadrupole_coupling_size_MHz": 0.199, "highest_NQR_line_MHz": 0.16}, "O1": {"Vzz_1e21_V_per_m2": -14.0, "asymmetry": 0.23, "isotope": "17O", "quadrupole_coupling_size_MHz": 8.64, "highest_NQR_line_MHz": 2.57}, "O2": {"Vzz_1e21_V_per_m2": -13.4, "asymmetry": 0.59, "isotope": "17O", "quadrupole_coupling_size_MHz": 8.28, "highest_NQR_line_MHz": 2.34}, "O3": {"Vzz_1e21_V_per_m2": 12.5, "asymmetry": 0.15, "isotope": "17O", "quadrupole_coupling_size_MHz": 7.71, "highest_NQR_line_MHz": 2.3}, "O4": {"Vzz_1e21_V_per_m2": -12.3, "asymmetry": 0.57, "isotope": "17O", "quadrupole_coupling_size_MHz": 7.62, "highest_NQR_line_MHz": 2.16}, "O5": {"Vzz_1e21_V_per_m2": -12.2, "asymmetry": 0.89, "isotope": "17O", "quadrupole_coupling_size_MHz": 7.54, "highest_NQR_line_MHz": 2.03}, "O6": {"Vzz_1e21_V_per_m2": -12.8, "asymmetry": 0.86, "isotope": "17O", "quadrupole_coupling_size_MHz": 7.9, "highest_NQR_line_MHz": 2.14}, "N1": {"Vzz_1e21_V_per_m2": -6.12, "asymmetry": 0.56, "Vzz_axis": "at 90° to the line to its nearest atom, an H", "isotope": "14N", "quadrupole_coupling_size_MHz": 3.02, "highest_NQR_line_MHz": 2.69}, "N2": {"Vzz_1e21_V_per_m2": 5.97, "asymmetry": 0.47, "Vzz_axis": "at 31° to its shortest bond (to C)", "isotope": "14N", "quadrupole_coupling_size_MHz": 2.95, "highest_NQR_line_MHz": 2.56}, "N3": {"Vzz_1e21_V_per_m2": -7.1, "asymmetry": 0.42, "Vzz_axis": "at 89° to the line to its nearest atom, an H", "isotope": "14N", "quadrupole_coupling_size_MHz": 3.51, "highest_NQR_line_MHz": 3.0}, "N4": {"Vzz_1e21_V_per_m2": -6.29, "asymmetry": 0.55, "Vzz_axis": "at 90° to the line to its nearest atom, an H", "isotope": "14N", "quadrupole_coupling_size_MHz": 3.11, "highest_NQR_line_MHz": 2.76}, "N5": {"Vzz_1e21_V_per_m2": -6.05, "asymmetry": 0.46, "Vzz_axis": "at 88° to the line to its nearest atom, an H", "isotope": "14N", "quadrupole_coupling_size_MHz": 2.99, "highest_NQR_line_MHz": 2.59}, "N6": {"Vzz_1e21_V_per_m2": 6.2, "asymmetry": 0.75, "Vzz_axis": "along c", "isotope": "14N", "quadrupole_coupling_size_MHz": 3.06, "highest_NQR_line_MHz": 2.87}}}, "ground_state": {"method": "r²SCAN+rVV10", "program": "dft", "energy_above_hull_meV_per_atom": 101, "magnetic_order": "none"}, "notes_on_the_results": {"notes": ["By Löwdin's projections, N3's p orbital along the axis of Vzz holds 1.58 electrons, and the two across it 1.25 each on average; N4's p orbital along the axis of Vzz holds 1.62 electrons, and the two across it 1.30 each on average; N6's p orbital along the axis of Vzz holds 1.11 electrons, and the two across it 1.47 each on average. These counts move charge from anions to cations, so they compare only between sites with like neighbours, and to about 0.03 electron. In our tests such counts followed large changes of a gradient, but not always those of about 10%.", "Where the asymmetry is near 1, Vzz's sign and axis say little.", "The remaining notes are on the crystal's structure and ground state.", "Its volume ends 9% smaller than in the measured structure from which it began. The calculation leaves out thermal and zero-point expansion."]}, "run_times": {"this_property": ["r²SCAN+rVV10 single point with electric field gradients (78 atoms, 72 k-points): 42 s on 16 vCPUs (Intel Xeon).", "r²SCAN+rVV10 single point (78 atoms, 72 k-points): 79 s on 16 vCPUs (Intel Xeon).", "Together these used 32 vCPU-minutes."]}}